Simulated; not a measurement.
{"formula": "LaCoSeO6", "space_group": "P312", "property": "electronic permittivity and Born charges", "method": {"name": "HSE06 perturbation theory, with the ions held, on the structure from r²SCAN+U (U = 2.3 eV on Co)", "program": "dft", "known_error": "In our tests of HSE06 on 19 crystals without moments, the electronic permittivity was typically 2% from the measured one, and at worst 35% too low."}, "notes": ["The indices and the reflectance, at normal incidence, hold well below the gap and above the vibrations, and the polarisability is by Clausius and Mossotti's relation. A single permittivity is a mean over directions, and the single index and the reflectance follow from the mean electronic permittivity. The principal indices are listed lowest first, and the birefringence is their spread.", "Tensors have x along a and y in the plane of a and b, and a Born tensor is that of the atom at its site's listed position, with a row for each direction of the field.", "The structure's stability wasn't tested in HSE06.", "The remaining notes are on the crystal's structure and ground state.", "In a compound of low-spin Fe, Co or Ni without moments, the gap in r²SCAN+U can be too wide as well as too narrow."], "structure": {"cell": {"a": 4.898, "c": 5.225}, "sites": [["La", "1a", 0, 0, 0], ["Co", "1d", "1/3", "2/3", 0.5], ["Se", "1f", "2/3", "1/3", 0.5], ["O", "6l", 0.383, 0.0144, 0.6968]], "relaxed_in": "r²SCAN+U (U = 2.3 eV on Co)", "starting_structure": "a guess, made by putting other elements into another crystal's structure, and relaxing or resizing it with learned potentials"}, "values": {"electronic_permittivity": 4.16, "refractive_index": 2.04, "principal_refractive_indices": [1.938, 2.087, 2.087], "birefringence": 0.148, "reflectance_below_the_gap": 0.117, "electronic_polarisability_Å3_per_formula_unit": 13.3, "electronic_permittivity_tensor": [[4.35, 0, 0], [0, 4.36, 0], [0, 0, 3.76]], "born_charges_e": [{"site": "La", "mean": 4.6, "tensor": [[4.04, 0, 0], [0, 4.04, 0], [0, 0, 5.73]]}, {"site": "Co", "mean": 2.22, "tensor": [[2.62, 0, 0], [0, 2.62, 0], [0, 0, 1.41]]}, {"site": "Se", "mean": 4.93, "tensor": [[5.58, 0, 0], [0, 5.58, 0], [0, 0, 3.65]]}, {"site": "O", "mean": -1.96, "tensor": [[-1.81, 0.09, 0.75], [0.01, -2.27, -0.1], [0.79, 0.08, -1.8]]}]}, "ground_state": {"method": "r²SCAN+U", "program": "dft", "energy_above_hull_meV_per_atom": 38, "magnetic_order": "none"}, "run_times": {"this_property": ["HSE06 single point (9 atoms, 4×4×4 k-mesh): 14 s on 16 vCPUs (AMD EPYC).", "HSE06 DFPT permittivity and Born charges with their ground state (9 atoms, 4×4×4 k-mesh, further k-points of its own for the field's response): 36 s on 16 vCPUs (AMD EPYC).", "Together these used 13 vCPU-minutes."]}}